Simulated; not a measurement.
{"material": "C2/c Ta₂O₅(110) on Im-3m Nb(110)", "what": "A dielectric film's permittivity, and the inverse capacitance of its ideal interface, calculated in r²SCAN+rVV10", "check_against_measurements": "The interface capacitance from this method failed its check against measurements, so it is only an ideal, abrupt interface's and shouldn't be taken for a real device's. On six measured capacitors it did worse than guessing, being about 60 m²/F too low for two of amorphous Al₂O₃, for which sapphire stood in, and from 7 too low to 9 too high for the others. The permittivities were far better than guessing, but also missed the bars that were set beforehand: the static one through a few crystals with soft modes, and the electronic one narrowly.", "cell": {"method": "Both lattices are from r²SCAN+rVV10 in VASP, and the electrode is strained to fit the film. This is the pair's smallest fit, whose faces needn't be those that would grow. The learned potential PET-MAD, with D3's dispersion, relaxed 32 placings and chose the endings and how the two lie. r²SCAN+rVV10 in our DFT code then relaxed the stack to 0.01 eV/Å, within any symmetry that it nearly had, and with the electrode's last 3 Å held where that potential left it. The DFT runs have no spin. It wasn't searched for unstable modes, and nothing tests whether the two would react.", "film": {"bulk_lattice_lengths_A": [12.798, 4.838, 5.511], "atoms": 140, "thickness_between_outer_atoms_A": 22.2, "plane_at_the_interface_before_relaxing": "4 O and 2 Ta"}, "electrode": {"bulk_lattice_lengths_A": [3.294, 3.294, 3.294], "atoms": 50, "thickness_between_outer_atoms_A": 9.9, "plane_at_the_interface_before_relaxing": "10 Nb", "strain_in_the_plane": "+0.0% and −4.4%"}, "shortest_distance_across": "2.10 Å, from the electrode's Nb to the film's O"}, "warnings": ["This is the B form of Ta₂O₅, which is made under pressure, and not the form of usual films."], "with_frozen_ions": {"method": "r²SCAN+rVV10, with electrons and then holes drawn in by a charged sheet over the film. The ions are frozen.", "program": "our DFT code", "no_value": "The gate changed the filling of the film's own levels by more than our limit, which is 2% of the added carriers, with both electrons and holes. That says nothing of a real stack's leakage, since this functional's gaps are too narrow and the levels may belong to the film's cut faces."}, "bulk_crystal": {"method": "The dielectric response of the film's bulk crystal in r²SCAN+rVV10, along the film's normal, at 0 K and in a fixed cell", "program": "our DFT code", "known_error": "Against measurements, the electronic value was 5% too high on average (41 crystals). The static one was a median of 5% off (43), but up to 60% too high where a mode is soft, and over three times too high in rutile.", "pressure_at_this_lattice_GPa": 0.1, "static_permittivity": 28.9, "electronic_permittivity": 5.05}, "structure": {"about": "As relaxed above. The first 140 atoms are the film's.", "cell_in_the_plane_A": [[5.511, 0.0], [2.341, 13.31]], "symbols": "O Ta O O O Ta O O Ta O O O Ta O O Ta O O O Ta O O Ta O O O Ta O O Ta O O O Ta O O Ta O O O Ta O O Ta O O O Ta O O Ta O O O Ta O O Ta O O O Ta O O Ta O O O Ta O O Ta O O O Ta O O Ta O O O Ta O O Ta O O O Ta O O Ta O O O Ta O O Ta O O O Ta O O Ta O O O Ta O O Ta O O O Ta O O Ta O O O Ta O O Ta O O O Ta O O Ta O O O Ta O Nb Nb Nb Nb Nb Nb Nb Nb Nb Nb Nb Nb Nb Nb Nb Nb Nb Nb Nb Nb Nb Nb Nb Nb Nb Nb Nb Nb Nb Nb Nb Nb Nb Nb Nb Nb Nb Nb Nb Nb Nb Nb Nb Nb Nb Nb Nb Nb Nb Nb", "positions_A": "1.02 4.77 38.97; 6.06 6.56 38.34; 2.05 1.74 38.84; 5.10 2.17 37.91; 4.36 6.34 37.78; 1.24 3.26 37.75; 3.32 0.04 36.97; 2.80 3.89 36.88; 4.97 0.96 36.46; 5.60 4.22 36.41; 1.26 1.80 36.04; 3.97 2.12 35.30; 4.04 4.26 35.38; 3.76 6.10 35.23; 6.45 6.49 34.33; 2.16 1.71 34.25; 2.26 3.81 34.23; 5.01 4.05 33.60; 0.60 1.68 33.29; 1.29 5.12 33.08; 3.35 1.90 32.71; 2.81 5.83 32.31; 4.90 2.64 32.03; 5.57 6.03 31.81; 1.19 3.66 31.55; 3.94 3.93 30.88; 4.04 6.05 30.79; 5.27 1.27 30.74; 2.50 1.61 29.85; 2.14 3.48 29.81; 2.25 5.59 29.69; 5.00 5.85 29.04; 0.61 3.48 28.79; 2.86 0.25 28.56; 3.37 3.68 28.26; 4.38 0.97 27.80; 4.90 4.39 27.53; 1.63 1.16 27.28; 1.19 5.44 27.03; 3.94 5.70 26.38; 5.61 1.16 26.27; 5.26 3.04 26.22; 2.50 3.37 25.32; 2.16 5.25 25.31; 3.81 0.72 25.17; 1.05 0.98 24.52; 6.13 5.23 24.28; 2.85 2.02 24.01; 3.38 5.46 23.75; 4.38 2.74 23.27; 4.93 6.15 23.03; 1.61 2.92 22.74; 2.74 0.56 22.50; 5.49 0.80 21.83; 5.58 2.94 21.73; 5.27 4.81 21.70; 2.52 5.08 20.71; 3.71 0.32 20.76; 3.79 2.49 20.65; 1.02 2.77 19.95; 2.16 0.35 19.72; 2.86 3.68 19.39; 4.85 0.63 19.20; 4.50 4.30 18.72; 0.94 1.29 18.52; 1.95 4.88 18.06; 2.58 2.41 17.83; 5.67 2.15 16.89; 5.67 5.32 17.64; 5.34 7.18 16.78; 4.95 11.42 38.97; 4.47 13.21 38.34; 5.97 8.39 38.84; 3.52 8.83 37.91; 2.78 13.00 37.78; 5.17 9.92 37.74; 1.73 6.70 36.97; 6.73 10.54 36.88; 3.38 7.61 36.46; 4.01 10.87 36.41; 5.18 8.45 36.04; 2.38 8.77 35.30; 2.45 10.91 35.38; 7.69 12.75 35.24; 4.87 13.15 34.33; 6.08 8.36 34.25; 6.18 10.46 34.23; 3.42 10.70 33.59; 4.52 8.34 33.29; 5.21 11.77 33.08; 1.76 8.56 32.71; 6.73 12.48 32.31; 3.30 9.29 32.03; 3.98 12.68 31.81; 5.11 10.32 31.54; 2.35 10.59 30.88; 2.45 12.71 30.79; 3.69 7.93 30.74; 6.43 8.27 29.85; 6.05 10.14 29.81; 6.16 12.25 29.69; 3.40 12.51 29.04; 4.53 10.14 28.79; 1.29 6.91 28.56; 1.77 10.33 28.26; 2.82 7.62 27.81; 3.29 11.05 27.52; 5.58 7.82 27.29; 5.10 12.10 27.03; 2.34 12.36 26.37; 4.04 7.82 26.27; 3.67 9.69 26.23; 6.42 10.03 25.33; 6.04 11.91 25.30; 2.25 7.36 25.19; 5.01 7.62 24.54; 4.51 11.91 24.29; 6.80 8.67 24.05; 7.26 12.11 23.75; 2.84 9.38 23.33; 3.28 12.84 23.02; 5.59 9.59 22.77; 6.73 7.20 22.55; 3.98 7.48 21.87; 4.03 9.61 21.80; 3.65 11.47 21.76; 6.27 11.78 20.74; 2.25 6.94 20.82; 2.27 9.14 20.69; 4.97 9.48 20.02; 6.18 7.01 19.84; 6.84 10.35 19.50; 3.37 7.23 19.25; 2.86 11.32 19.16; 4.99 7.93 18.60; 5.99 11.59 17.86; 6.62 9.09 18.04; 3.91 9.27 17.39; 4.14 11.20 17.77; 3.65 13.11 17.24; 2.27 9.18 6.00; 6.91 10.51 8.29; 2.30 9.19 10.70; 6.99 10.53 13.15; 2.41 9.28 15.72; 3.29 11.85 6.00; 2.42 13.18 8.29; 3.31 11.85 10.71; 2.39 13.18 13.08; 3.32 11.96 15.35; 1.97 1.20 6.00; 1.10 2.53 8.29; 1.95 1.19 10.69; 1.01 2.49 13.15; 1.88 1.30 15.66; 2.99 3.86 6.00; 2.12 5.19 8.29; 2.94 3.82 10.73; 2.06 5.13 13.07; 2.74 3.97 15.92; 4.01 6.52 6.00; 3.14 7.85 8.29; 4.00 6.51 10.68; 3.17 7.92 13.10; 3.91 6.48 15.27; 5.02 9.18 6.00; 4.16 10.51 8.29; 5.06 9.20 10.71; 4.24 10.54 13.13; 5.11 9.21 15.53; 6.04 11.85 6.00; 5.18 13.18 8.29; 6.07 11.85 10.67; 5.17 13.18 13.13; 6.17 11.85 15.67; 4.72 1.20 6.00; 3.86 2.53 8.29; 4.70 1.18 10.69; 3.75 2.50 13.18; 4.57 1.14 15.41; 5.74 3.86 6.00; 4.87 5.19 8.29; 5.70 3.85 10.72; 4.80 5.19 13.06; 5.61 3.80 15.44; 1.25 6.52 6.00; 5.89 7.85 8.29; 1.25 6.52 10.67; 5.93 7.88 13.05; 1.24 6.60 15.21"}, "notes_on_the_results": {"warnings": ["At the interface, 1 O of the film's atoms lost at least half of their bonds within it."]}, "run_times": ["structure search with the learned potential PET-MAD and D3 (190 atoms): 378 s on 16 vCPUs (Intel Xeon).", "r²SCAN+rVV10 relaxation of the stack in our DFT code (190 atoms): 2,225 s on 32 vCPUs (AMD EPYC).", "r²SCAN+rVV10 gating of the stack with frozen ions in our DFT code, 2 runs (190 atoms): 776 to 907 s each on 32 vCPUs (AMD EPYC).", "r²SCAN+rVV10 dielectric response of the bulk crystal in our DFT code (14 atoms): 169 s on 16 vCPUs (AMD EPYC)."]}